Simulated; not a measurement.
{"formula": "AgMnPO4", "space_group": "P-1", "property": "infrared spectrum", "method": {"name": "r²SCAN+U (U = 1.7 eV on Mn), from the harmonic vibrations at Γ and the Born charges, with those charges from Berry phases, and with the electronic permittivity in HSE06", "program": "dft", "known_error": "In our tests of r²SCAN on 200 measured infrared and Raman lines of 41 crystals, half of the frequencies were within 1.6% and nine in ten within 7%, soft ones worst, but no intensity was compared with a measurement; none of those tests was on a magnet."}, "notes": ["In our tests HSE06's electronic permittivity was 5% below the measured one in MnO, and 7 to 25% below PBEsol+U's in four oxides.", "By symmetry, the optical modes are 42Ag, seen in Raman spectra alone; and 39Au, seen in infrared spectra alone.", "Only a few kinds of bond are examined in naming a mode's motion, so it may also stretch others.", "The lines are at their harmonic, transverse frequencies. Stability away from Γ wasn't calculated. Intensities are areas, averaged over directions and for a mole of the formula as it's written. A relative one has the largest as 100, and is null where symmetry forbids the line. Only the main shares of the kinetic energy are given.", "The remaining notes are on the crystal's structure and ground state.", "In our tests on oxides, the gap in r²SCAN with a U missed measured ones by 0.5 eV on average, and was about as often too wide as too narrow.", "r²SCAN+U can choose the wrong magnetic order, or give one to a crystal that really has none."], "caution": "Some of these results are doubtful; see the notes after them.", "values": {"infrared_active_lines": 39, "strongest_line_cm-1": 977, "its_intensity_km_per_mol": 674, "total_intensity_km_per_mol": 4380, "highest_polar_longitudinal_frequency_cm-1": 1146, "lines": [{"frequency_cm-1": 32, "symmetry": "Ag", "relative_intensity": null, "raman_active": true, "kinetic_energy": "Ag 99%"}, {"frequency_cm-1": 39, "symmetry": "Au", "relative_intensity": 3, "raman_active": false, "kinetic_energy": "Ag 59%, O 20%"}, {"frequency_cm-1": 51, "symmetry": "Ag", "relative_intensity": null, "raman_active": true, "kinetic_energy": "Ag 97%"}, {"frequency_cm-1": 54, "symmetry": "Au", "relative_intensity": 0, "raman_active": false, "kinetic_energy": "Ag 95%"}, {"frequency_cm-1": 59, "symmetry": "Ag", "relative_intensity": null, "raman_active": true, "kinetic_energy": "Ag 38%, O 32%, Mn 27%"}, {"frequency_cm-1": 60, "symmetry": "Au", "relative_intensity": 4, "raman_active": false, "kinetic_energy": "Ag 37%, O 35%, Mn 26%"}, {"frequency_cm-1": 65, "symmetry": "Ag", "relative_intensity": null, "raman_active": true, "kinetic_energy": "Ag 82%"}, {"frequency_cm-1": 74, "symmetry": "Au", "relative_intensity": 1, "raman_active": false, "kinetic_energy": "Ag 39%, O 27%, Mn 23%"}, {"frequency_cm-1": 78, "symmetry": "Ag", "relative_intensity": null, "raman_active": true, "kinetic_energy": "Ag 78%"}, {"frequency_cm-1": 80, "symmetry": "Ag", "relative_intensity": null, "raman_active": true, "kinetic_energy": "Ag 65%, O 23%"}, {"frequency_cm-1": 80, "symmetry": "Au", "relative_intensity": 0, "raman_active": false, "kinetic_energy": "Ag 85%"}, {"frequency_cm-1": 92, "symmetry": "Au", "relative_intensity": 0, "raman_active": false, "kinetic_energy": "O 38%, Mn 37%, P 17%"}, {"frequency_cm-1": 97, "symmetry": "Au", "relative_intensity": 4, "raman_active": false, "kinetic_energy": "Ag 44%, O 28%, Mn 19%"}, {"frequency_cm-1": 100, "symmetry": "Ag", "relative_intensity": null, "raman_active": true, "kinetic_energy": "O 36%, Mn 27%, Ag 24%"}, {"frequency_cm-1": 104, "symmetry": "Ag", "relative_intensity": null, "raman_active": true, "kinetic_energy": "O 44%, Ag 40%"}, {"frequency_cm-1": 117, "symmetry": "Au", "relative_intensity": 2, "raman_active": false, "kinetic_energy": "O 56%, Ag 21%, Mn 20%"}, {"frequency_cm-1": 123, "symmetry": "Ag", "relative_intensity": null, "raman_active": true, "kinetic_energy": "Mn 56%, O 26%"}, {"frequency_cm-1": 129, "symmetry": "Ag", "relative_intensity": null, "raman_active": true, "kinetic_energy": "Mn 52%, O 40%"}, {"frequency_cm-1": 134, "symmetry": "Ag", "relative_intensity": null, "raman_active": true, "kinetic_energy": "O 64%, Mn 16%"}, {"frequency_cm-1": 140, "symmetry": "Au", "relative_intensity": 3, "raman_active": false, "kinetic_energy": "O 52%, Mn 28%, Ag 16%"}, {"frequency_cm-1": 152, "symmetry": "Ag", "relative_intensity": null, "raman_active": true, "kinetic_energy": "Mn 49%, O 38%"}, {"frequency_cm-1": 161, "symmetry": "Au", "relative_intensity": 2, "raman_active": false, "kinetic_energy": "O 55%, Mn 37%"}, {"frequency_cm-1": 165, "symmetry": "Ag", "relative_intensity": null, "raman_active": true, "kinetic_energy": "O 54%, Mn 32%"}, {"frequency_cm-1": 172, "symmetry": "Ag", "relative_intensity": null, "raman_active": true, "kinetic_energy": "O 74%"}, {"frequency_cm-1": 174, "symmetry": "Ag", "relative_intensity": null, "raman_active": true, "kinetic_energy": "O 52%, Mn 29%"}, {"frequency_cm-1": 175, "symmetry": "Au", "relative_intensity": 9, "raman_active": false, "kinetic_energy": "O 65%, Mn 19%"}, {"frequency_cm-1": 184, "symmetry": "Au", "relative_intensity": 2, "raman_active": false, "kinetic_energy": "O 84%", "motion": "turns PO₄ groups"}, {"frequency_cm-1": 189, "symmetry": "Ag", "relative_intensity": null, "raman_active": true, "kinetic_energy": "Mn 49%, O 32%"}, {"frequency_cm-1": 193, "symmetry": "Au", "relative_intensity": 6, "raman_active": false, "kinetic_energy": "Mn 47%, O 26%, Ag 23%"}, {"frequency_cm-1": 208, "symmetry": "Au", "relative_intensity": 5, "raman_active": false, "kinetic_energy": "O 53%, Mn 33%"}, {"frequency_cm-1": 209, "symmetry": "Ag", "relative_intensity": null, "raman_active": true, "kinetic_energy": "O 70%"}, {"frequency_cm-1": 219, "symmetry": "Au", "relative_intensity": 31, "raman_active": false, "kinetic_energy": "Mn 53%, O 35%"}, {"frequency_cm-1": 234, "symmetry": "Ag", "relative_intensity": null, "raman_active": true, "kinetic_energy": "O 48%, Mn 35%"}, {"frequency_cm-1": 241, "symmetry": "Ag", "relative_intensity": null, "raman_active": true, "kinetic_energy": "O 47%, Mn 32%, P 17%"}, {"frequency_cm-1": 242, "symmetry": "Au", "relative_intensity": 3, "raman_active": false, "kinetic_energy": "O 62%, P 16%"}, {"frequency_cm-1": 256, "symmetry": "Au", "relative_intensity": 3, "raman_active": false, "kinetic_energy": "O 64%, Mn 17%", "motion": "stretches Mn–O"}, {"frequency_cm-1": 261, "symmetry": "Au", "relative_intensity": 5, "raman_active": false, "kinetic_energy": "O 63%, Mn 33%"}, {"frequency_cm-1": 263, "symmetry": "Ag", "relative_intensity": null, "raman_active": true, "kinetic_energy": "O 62%, Mn 32%"}, {"frequency_cm-1": 277, "symmetry": "Ag", "relative_intensity": null, "raman_active": true, "kinetic_energy": "O 65%, P 19%"}, {"frequency_cm-1": 282, "symmetry": "Au", "relative_intensity": 19, "raman_active": false, "kinetic_energy": "O 62%, Mn 21%", "motion": "stretches Mn–O"}, {"frequency_cm-1": 288, "symmetry": "Au", "relative_intensity": 27, "raman_active": false, "kinetic_energy": "O 52%, Mn 38%", "motion": "stretches Mn–O"}, {"frequency_cm-1": 292, "symmetry": "Ag", "relative_intensity": null, "raman_active": true, "kinetic_energy": "O 70%, Mn 19%", "motion": "stretches Mn–O"}, {"frequency_cm-1": 294, "symmetry": "Au", "relative_intensity": 9, "raman_active": false, "kinetic_energy": "O 65%, Mn 25%", "motion": "stretches Mn–O"}, {"frequency_cm-1": 306, "symmetry": "Ag", "relative_intensity": null, "raman_active": true, "kinetic_energy": "O 67%, Mn 18%", "motion": "stretches Mn–O"}, {"frequency_cm-1": 315, "symmetry": "Ag", "relative_intensity": null, "raman_active": true, "kinetic_energy": "O 50%, Mn 31%, P 18%", "motion": "shifts PO₄ groups"}, {"frequency_cm-1": 389, "symmetry": "Ag", "relative_intensity": null, "raman_active": true, "kinetic_energy": "O 98%", "motion": "bends PO₄ groups"}, {"frequency_cm-1": 397, "symmetry": "Ag", "relative_intensity": null, "raman_active": true, "kinetic_energy": "O 98%", "motion": "bends PO₄ groups"}, {"frequency_cm-1": 398, "symmetry": "Au", "relative_intensity": 0, "raman_active": false, "kinetic_energy": "O 97%", "motion": "bends PO₄ groups"}, {"frequency_cm-1": 410, "symmetry": "Au", "relative_intensity": 0, "raman_active": false, "kinetic_energy": "O 99%", "motion": "bends PO₄ groups"}, {"frequency_cm-1": 421, "symmetry": "Ag", "relative_intensity": null, "raman_active": true, "kinetic_energy": "O 97%", "motion": "bends PO₄ groups"}, {"frequency_cm-1": 451, "symmetry": "Ag", "relative_intensity": null, "raman_active": true, "kinetic_energy": "O 92%", "motion": "bends PO₄ groups"}, {"frequency_cm-1": 466, "symmetry": "Au", "relative_intensity": 0, "raman_active": false, "kinetic_energy": "O 96%", "motion": "bends PO₄ groups"}, {"frequency_cm-1": 499, "symmetry": "Au", "relative_intensity": 0, "raman_active": false, "kinetic_energy": "O 97%", "motion": "bends PO₄ groups"}, {"frequency_cm-1": 531, "symmetry": "Au", "relative_intensity": 13, "raman_active": false, "kinetic_energy": "O 69%, P 29%", "motion": "bends PO₄ groups"}, {"frequency_cm-1": 536, "symmetry": "Au", "relative_intensity": 4, "raman_active": false, "kinetic_energy": "O 70%, P 28%", "motion": "bends PO₄ groups"}, {"frequency_cm-1": 542, "symmetry": "Ag", "relative_intensity": null, "raman_active": true, "kinetic_energy": "O 73%, P 26%", "motion": "bends PO₄ groups"}, {"frequency_cm-1": 547, "symmetry": "Au", "relative_intensity": 18, "raman_active": false, "kinetic_energy": "O 73%, P 26%", "motion": "bends PO₄ groups"}, {"frequency_cm-1": 547, "symmetry": "Ag", "relative_intensity": null, "raman_active": true, "kinetic_energy": "O 73%, P 26%", "motion": "bends PO₄ groups"}, {"frequency_cm-1": 555, "symmetry": "Au", "relative_intensity": 13, "raman_active": false, "kinetic_energy": "O 74%, P 26%", "motion": "bends PO₄ groups"}, {"frequency_cm-1": 563, "symmetry": "Ag", "relative_intensity": null, "raman_active": true, "kinetic_energy": "O 75%, P 24%", "motion": "bends PO₄ groups"}, {"frequency_cm-1": 569, "symmetry": "Au", "relative_intensity": 18, "raman_active": false, "kinetic_energy": "O 76%, P 22%", "motion": "bends PO₄ groups"}, {"frequency_cm-1": 579, "symmetry": "Ag", "relative_intensity": null, "raman_active": true, "kinetic_energy": "O 78%, P 20%", "motion": "bends PO₄ groups"}, {"frequency_cm-1": 585, "symmetry": "Ag", "relative_intensity": null, "raman_active": true, "kinetic_energy": "O 80%, P 19%", "motion": "bends PO₄ groups"}, {"frequency_cm-1": 588, "symmetry": "Au", "relative_intensity": 5, "raman_active": false, "kinetic_energy": "O 78%, P 20%", "motion": "bends PO₄ groups"}, {"frequency_cm-1": 597, "symmetry": "Ag", "relative_intensity": null, "raman_active": true, "kinetic_energy": "O 74%, P 24%", "motion": "bends PO₄ groups"}, {"frequency_cm-1": 927, "symmetry": "Au", "relative_intensity": 21, "raman_active": false, "kinetic_energy": "O 90%", "motion": "stretches P–O"}, {"frequency_cm-1": 931, "symmetry": "Au", "relative_intensity": 15, "raman_active": false, "kinetic_energy": "O 94%", "motion": "stretches P–O"}, {"frequency_cm-1": 933, "symmetry": "Ag", "relative_intensity": null, "raman_active": true, "kinetic_energy": "O 75%, P 25%", "motion": "stretches P–O"}, {"frequency_cm-1": 938, "symmetry": "Ag", "relative_intensity": null, "raman_active": true, "kinetic_energy": "O 96%", "motion": "stretches P–O symmetrically"}, {"frequency_cm-1": 948, "symmetry": "Ag", "relative_intensity": null, "raman_active": true, "kinetic_energy": "O 77%, P 23%", "motion": "stretches P–O"}, {"frequency_cm-1": 963, "symmetry": "Au", "relative_intensity": 85, "raman_active": false, "kinetic_energy": "O 58%, P 42%", "motion": "stretches P–O antisymmetrically"}, {"frequency_cm-1": 968, "symmetry": "Ag", "relative_intensity": null, "raman_active": true, "kinetic_energy": "O 59%, P 41%", "motion": "stretches P–O antisymmetrically"}, {"frequency_cm-1": 973, "symmetry": "Au", "relative_intensity": 84, "raman_active": false, "kinetic_energy": "O 65%, P 35%", "motion": "stretches P–O antisymmetrically"}, {"frequency_cm-1": 977, "symmetry": "Au", "relative_intensity": 100, "raman_active": false, "kinetic_energy": "O 59%, P 41%", "motion": "stretches P–O antisymmetrically"}, {"frequency_cm-1": 987, "symmetry": "Ag", "relative_intensity": null, "raman_active": true, "kinetic_energy": "O 59%, P 41%", "motion": "stretches P–O antisymmetrically"}, {"frequency_cm-1": 997, "symmetry": "Au", "relative_intensity": 63, "raman_active": false, "kinetic_energy": "O 57%, P 42%", "motion": "stretches P–O antisymmetrically"}, {"frequency_cm-1": 1021, "symmetry": "Ag", "relative_intensity": null, "raman_active": true, "kinetic_energy": "O 61%, P 39%", "motion": "stretches P–O antisymmetrically"}, {"frequency_cm-1": 1062, "symmetry": "Ag", "relative_intensity": null, "raman_active": true, "kinetic_energy": "O 61%, P 39%", "motion": "stretches P–O antisymmetrically"}, {"frequency_cm-1": 1082, "symmetry": "Au", "relative_intensity": 42, "raman_active": false, "kinetic_energy": "O 63%, P 37%", "motion": "stretches P–O antisymmetrically"}, {"frequency_cm-1": 1085, "symmetry": "Ag", "relative_intensity": null, "raman_active": true, "kinetic_energy": "O 59%, P 41%", "motion": "stretches P–O antisymmetrically"}, {"frequency_cm-1": 1118, "symmetry": "Au", "relative_intensity": 27, "raman_active": false, "kinetic_energy": "O 61%, P 39%", "motion": "stretches P–O antisymmetrically"}]}, "structure": {"cell": {"a": 5.73, "b": 6.645, "c": 9.69, "alpha": 74.33, "beta": 80.47, "gamma": 77.67}, "sites": [["Ag", "2i", 0.1748, 0.4772, 0.2587], ["Ag", "2i", 0.3066, 0.6247, 0.6224], ["Mn", "2i", 0.2182, 0.8313, 0.9286], ["Mn", "2i", 0.339, 0.9341, 0.288], ["P", "2i", 0.1865, 0.1503, 0.5881], ["P", "2i", 0.3113, 0.2907, 0.9632], ["O", "2i", 0.0742, 0.7365, 0.3764], ["O", "2i", 0.1301, 0.1627, 0.9421], ["O", "2i", 0.2193, 0.1229, 0.4343], ["O", "2i", 0.2275, 0.5272, 0.904], ["O", "2i", 0.2327, 0.9326, 0.6988], ["O", "2i", 0.3455, 0.2357, 0.1265], ["O", "2i", 0.372, 0.2807, 0.6036], ["O", "2i", 0.4343, 0.7825, 0.1112]], "relaxed_in": "r²SCAN+U (U = 1.7 eV on Mn)", "starting_structure": "a calculated one from the Materials Project"}, "ground_state": {"method": "r²SCAN+U", "program": "dft", "energy_above_hull_meV_per_atom": 0, "magnetic_order": "antiferromagnetic"}, "notes_on_the_results": {"notes": ["The second strongest line, at 963 cm⁻¹, is 85% as strong as the strongest, so a small error could make them change places.", "The Born charges, as means over directions and each element's atoms, are 1.34 for Ag, 2.48 for Mn, 3.60 for P and −1.85 for O. A line's dipole needn't follow from the mean Born charges, since their principal values run from 1.00 to 1.64 for Ag and from −2.79 to −1.22 for O."]}, "run_times": {"this_property": ["r²SCAN+U finite-difference Γ-point phonons with their ground state (56 atoms, 24 k-points, spin-polarised): 57 min on 16 vCPUs (AMD EPYC).", "r²SCAN+U single point with Berry-phase polarisation, 85 runs (56 atoms, 45 k-points, spin-polarised): 34 s to 2.6 min each on 16 vCPUs (AMD EPYC), summing to 2.2 h.", "HSE06 single point (56 atoms, 12 k-points, spin-polarised): 94 s on 16 vCPUs (AMD EPYC).", "HSE06 DFPT permittivity and Born charges with their ground state (56 atoms, 12 k-points, further k-points of its own for the field's response, spin-polarised): 24 min on 32 vCPUs (AMD EPYC).", "Together these used 64 vCPU-hours."]}}